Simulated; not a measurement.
{"formula": "CaZrSi2O7", "space_group": "C2", "property": "electric field gradients and quadrupole couplings", "method": {"name": "r²SCAN", "program": "dft", "known_error": "In our tests on 74 crystals, 83 quadrupole couplings of various elements lay typically 10% from the measured ones, and within 25% four times in five, though small ones can be far off."}, "notes": ["The gradients are for atoms at rest. Vzz is the tensor's principal value of largest size. A coupling is the size of eQVzz/h, for the isotope's tabulated quadrupole moment Q (Stone, IAEA, INDC(NDS)-0833, 2021). A site's number counts its element's sites in the structure's order.", "The remaining notes are on the crystal's structure and ground state.", "The gap in r²SCAN is typically 20 to 30% too narrow, by our tests."], "caution": "Some of these results are doubtful; see the notes after them.", "values": {"sites": {"Ca": {"Vzz_1e21_V_per_m2": 5.55, "asymmetry": 0.45, "isotope": "43Ca", "quadrupole_coupling_size_MHz": 5.48, "highest_NQR_line_MHz": 1.15}, "Zr": {"Vzz_1e21_V_per_m2": 6.27, "asymmetry": 0.94, "isotope": "91Zr", "quadrupole_coupling_size_MHz": 26.7, "highest_NQR_line_MHz": 7.13}, "Si": {"Vzz_1e21_V_per_m2": 1.91, "asymmetry": 0.77}, "O1": {"Vzz_1e21_V_per_m2": 8.25, "asymmetry": 0.27, "Vzz_axis": "at 16° to its shortest bond (to Si)", "isotope": "17O", "quadrupole_coupling_size_MHz": 5.11, "highest_NQR_line_MHz": 1.51}, "O2": {"Vzz_1e21_V_per_m2": 5.64, "asymmetry": 0.65, "Vzz_axis": "towards a neighbouring Si", "isotope": "17O", "quadrupole_coupling_size_MHz": 3.49, "highest_NQR_line_MHz": 0.98}, "O3": {"Vzz_1e21_V_per_m2": 5.26, "asymmetry": 0.33, "Vzz_axis": "towards a neighbouring Si", "isotope": "17O", "quadrupole_coupling_size_MHz": 3.25, "highest_NQR_line_MHz": 0.957}, "O4": {"Vzz_1e21_V_per_m2": 4.95, "asymmetry": 0.09, "Vzz_axis": "towards a neighbouring Si", "isotope": "17O", "quadrupole_coupling_size_MHz": 3.06, "highest_NQR_line_MHz": 0.918}}}, "structure": {"cell": {"a": 6.855, "b": 8.678, "c": 4.69, "beta": 101.54}, "sites": [["Ca", "2a", 0, 0, 0], ["Zr", "2a", 0, 0.6087, 0], ["Si", "4c", 0.213, 0.2859, 0.4184], ["O", "2b", 0, 0.2338, 0.5], ["O", "4c", 0.1246, 0.7929, 0.2805], ["O", "4c", 0.1907, 0.447, 0.2367], ["O", "4c", 0.2353, 0.6467, 0.7878]], "relaxed_in": "r²SCAN", "starting_structure": "a measured one from the Crystallography Open Database"}, "ground_state": {"method": "r²SCAN", "program": "dft", "energy_above_hull_meV_per_atom": 9, "magnetic_order": "none"}, "notes_on_the_results": {"notes": ["By Löwdin's projections, O1's p orbital along the axis of Vzz holds 1.59 electrons, and the two across it 1.81 each on average; O2's p orbital along the axis of Vzz holds 1.62 electrons, and the two across it 1.76 each on average; O3's p orbital along the axis of Vzz holds 1.62 electrons, and the two across it 1.76 each on average. These counts move charge from anions to cations, so they compare only between sites with like neighbours, and to about 0.03 electron. They can explain a change of tens of percent in a gradient, but no smaller one.", "Where the asymmetry is near 1, Vzz's sign and axis say little."]}, "run_times": {"this_property": ["r²SCAN single point with electric field gradients (11 atoms, 288 k-points): 14 s on 4 vCPUs (AMD EPYC).", "r²SCAN single point (11 atoms, 288 k-points): 19 s on 4 vCPUs (AMD EPYC).", "Together these used 2.2 vCPU-minutes."]}}